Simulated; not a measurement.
{"formula": "Pb5Ge3O11", "space_group": "P3", "property": "the elastic constants, and the bulk, shear and Young's moduli, in HSE06+D3", "method": {"name": "small strains in HSE06, starting from the crystal as relaxed in HSE06+D3", "program": "dft", "run_in": "HSE06+D3", "as_run": ["The DFT code strained the relaxed crystal in HSE06+D3. Its stresses are corrected for a coarse k-mesh by runs of r²SCAN+rVV10."], "in_general": "The crystal is relaxed in HSE06, with D3 dispersion if its ground state is in HSE06+D3 or has layers, chains or molecules, and strained slightly along each independent direction, in its magnetic order. Each cell's atoms are relaxed on a coarse k-mesh, and r²SCAN's change of stress on a fine one corrects for that, except in magnetic, correlated or nearly gapless insulators. The moduli are Hill's means at 0 K. The DFT code relaxes the crystal and each strained cell's atoms, and gives the stresses. Our own scripts combine them and fit the constants."}, "notes": ["The DFT code strained the relaxed crystal in HSE06+D3. Its stresses are corrected for a coarse k-mesh by runs of r²SCAN+rVV10."], "values": {"bulk_modulus_in_HSE06+D3_in_GPa": 39, "shear_modulus_in_HSE06+D3_in_GPa": 25, "Young's_modulus_in_HSE06+D3_in_GPa": 61}, "structure": {"cell": {"a": 10.17, "c": 10.61}, "sites": [["Pb", "1a", 0, 0, 0], ["Pb", "1a", 0, 0, 0.3284], ["Pb", "1a", 0, 0, 0.6519], ["Pb", "1b", "1/3", "2/3", 0.3253], ["Pb", "1b", "1/3", "2/3", 0.6676], ["Pb", "1b", "1/3", "2/3", 0.9919], ["Pb", "3d", 0.4, 0.0653, 0.5098], ["Pb", "3d", 0.4111, 0.0832, 0.1465], ["Pb", "3d", 0.4147, 0.3387, 0.8462], ["Ge", "3d", 0.0554, 0.7161, 0.1699], ["Ge", "3d", 0.0524, 0.3273, 0.8329], ["Ge", "3d", 0.0637, 0.7091, 0.4743], ["O", "3d", 0.0215, 0.6217, 0.3205], ["O", "3d", 0.0824, 0.8302, 0.8657], ["O", "3d", 0.1523, 0.5262, 0.8314], ["O", "3d", 0.1662, 0.4178, 0.1599], ["O", "3d", 0.1709, 0.1622, 0.4912], ["O", "3d", 0.1927, 0.1431, 0.161], ["O", "3d", 0.1911, 0.4553, 0.4749], ["O", "3d", 0.291, 0.0424, 0.6918], ["O", "3d", 0.3563, 0.0941, 0.9452], ["O", "3d", 0.4304, 0.4214, 0.0597], ["O", "3d", 0.4344, 0.4282, 0.5859]], "relaxed_in": "HSE06+D3", "starting_structure": "a measured one from the Crystallography Open Database"}, "notes_on_the_results": {"notes": ["Elastic constants in GPa (atoms relaxed under strains of about 1%, x along a and y in the plane of a and b): C₁₁ = 70.0, C₁₂ = 24.5, C₁₃ = 17.0, C₃₃ = 94.8, C₄₄ = 22.2, C₁₄ = 0.0, C₁₅ = −2.2.", "A polycrystal, by Hill's mean: bulk modulus 38.9 GPa, shear modulus 24.6 GPa, Young's modulus 61.0 GPa, Poisson's ratio 0.24.", "Held at the hybrid's lattice and not its own, and with its atoms relaxed, r²SCAN+rVV10 gives a bulk modulus of 41.5 GPa and a shear modulus of 24.6 GPa."]}, "run_times": {"this_calculation": ["r²SCAN+rVV10 relaxation in a fixed cell for the elastic constants, 5 runs (57 atoms, 3×3×3 k-mesh): from 2.3 min (8 steps) to 4.3 min (6 steps) on 16 vCPUs, summing to 16 min.", "HSE06+D3 relaxation in a fixed cell for the elastic constants, 4 runs (57 atoms, 3 k-points): from 79 s (5 steps) to 1.8 min (7 steps) on 16 vCPUs, summing to 6.4 min.", "r²SCAN+rVV10 single point for the elastic constants, 4 runs (57 atoms, 3 k-points): 17 to 24 s each on 4 vCPUs (AMD EPYC), summing to 81 s.", "r²SCAN+rVV10 single point for the elastic constants, 4 runs (57 atoms, 3×3×3 k-mesh): 31 to 76 s each on 16 vCPUs, summing to 3.0 min.", "Together these used 6.9 vCPU-hours."]}}